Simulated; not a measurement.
{"formula": "TaW3", "space_group": "Cm", "property": "relaxed structure and formation energy", "method": {"name": "r²SCAN", "program": "dft", "known_error": "On alloys and other crystals with few anions or none in our tests, it missed measured formation enthalpies by 0.05 eV per atom and volumes by 1.5% on average. Its competing phases and elements may have used any of our builds. Put on one zero, their energies agreed within 0.13 meV per atom in nine of ten, but about one magnetic run in fifty ended in another state."}, "notes": ["A learned potential took the relaxation's first steps, and DFT finished it. No distortion of lower symmetry was looked for, except any that an order of spins or orbitals brings, so the crystal may be unstable against one.", "The values with spin–orbit coupling rest on a further run, with no atom moved. All the others leave it out.", "The hull is built from a list of measured and predicted phases of these elements, in the same method. Most of those were relaxed by a learned potential and then loosely by DFT, which in a few left the potential's cell as it was.", "In our tests the cohesive energies of 22 transition metals missed by 0.4 eV per atom on average, and a compound carries its elements' errors in proportion.", "The states at the Fermi level are averaged over about 0.1 eV.", "A label such as Ta1 counts that element's sites, in the structure's order.", "The formation energy is relative to bcc Ta and bcc W."], "values": {"formation_energy_eV_per_atom": -0.083, "energy_above_hull_meV_per_atom": 14, "cohesive_energy_eV_per_atom": 8.05, "band_gap_eV": 0.0, "states_at_fermi_level_per_eV_per_atom": 0.33, "unenhanced_sommerfeld_coefficient_mJ_per_K2_per_mol_of_atoms": 0.78, "density_g_per_cm3": 18.63, "volume_Å3_per_atom": 16.32, "magnetic_order": "none", "formation_energy_with_spin_orbit_eV_per_atom": -0.082, "band_gap_with_spin_orbit_eV": 0.0, "states_at_fermi_level_with_spin_orbit_per_eV_per_atom": 0.32, "dimensions_of_bonding": 3, "is_polar": true, "nearest_neighbours_Å": {"Ta–W": 2.74, "W–W": 2.74}, "neighbours": {"Ta1 and Ta2": "11 W (7 at 2.76 to 2.79 and 4 at 3.18 to 3.21 Å) and 3 Ta (1 at 2.80 and 2 at 3.18 to 3.21 Å)", "Ta3": "11 W (5 at 2.77 to 2.78 and 6 at 3.18 to 3.21 Å) and 3 Ta (1 at 2.78 and 2 at 2.80 Å)", "Ta4": "13 W (7 at 2.74 to 2.77 and 6 at 3.18 to 3.21 Å) and 1 Ta at 2.78 Å", "W1 and W6": "9 W (5 at 2.76 to 2.78 and 4 at 3.18 to 3.21 Å) and 5 Ta (3 at 2.77 to 2.79 and 2 at 3.18 to 3.21 Å)", "W2 and W8": "11 W (7 at 2.74 to 2.77 and 4 at 3.18 to 3.21 Å) and 3 Ta (1 at 2.77 and 2 at 3.18 to 3.21 Å)", "W3, W4 and W5": "11 W (5 at 2.74 to 2.77 and 6 at 3.18 to 3.21 Å) and 3 Ta at 2.74 to 2.78 Å", "W7": "9 W (7 at 2.76 to 2.78 and 2 at 3.18 to 3.21 Å) and 5 Ta (1 at 2.78, 2 at 3.18 and 2 at 3.21 Å)"}, "lowest_mixture_of_other_formulas": [{"formula": "TaW5", "space_group": "Cmmm", "share_of_atoms": 0.5, "formation_energy_eV_per_atom": -0.076, "structure_is_from": "Alexandria"}, {"formula": "TaW2", "space_group": "I4/mmm", "share_of_atoms": 0.5, "formation_energy_eV_per_atom": -0.119, "structure_is_from": "OQMD"}], "energy_above_that_mixture_meV_per_atom": 14}, "structure": {"cell": {"a": 9.051, "b": 9.035, "c": 6.387, "beta": 90.05}, "sites": [["Ta", "2a", 0, 0, 0], ["Ta", "2a", 0.0003, 0, 0.4971], ["Ta", "2a", 0.2534, 0, 0.7499], ["Ta", "2a", 0.5036, 0, 0.4967], ["W", "2a", 0.253, 0, 0.2473], ["W", "2a", 0.5033, 0, 0.9995], ["W", "2a", 0.7503, 0, 0.247], ["W", "2a", 0.7504, 0, 0.7495], ["W", "4b", 0.0017, 0.2513, 0.247], ["W", "4b", 0.0018, 0.2511, 0.7494], ["W", "4b", 0.2519, 0.2509, 0.4973], ["W", "4b", 0.2518, 0.251, 0.9996]], "relaxed_in": "r²SCAN", "before_relaxation": {"source": "a calculated one from the Alexandria database", "space_group": "Cm", "cell": {"a": 9.085, "b": 9.083, "c": 6.43, "beta": 90}, "sites": [["Ta", "2a", 0, 0, 0], ["Ta", "2a", 0.0003, 0, 0.4971], ["Ta", "2a", 0.2531, 0, 0.7499], ["Ta", "2a", 0.5034, 0, 0.4968], ["W", "2a", 0.2528, 0, 0.2473], ["W", "2a", 0.503, 0, 0.9995], ["W", "2a", 0.7502, 0, 0.247], ["W", "2a", 0.7504, 0, 0.7495], ["W", "4b", 0.0016, 0.2512, 0.2471], ["W", "4b", 0.0016, 0.2511, 0.7494], ["W", "4b", 0.2518, 0.2509, 0.4974], ["W", "4b", 0.2516, 0.251, 0.9996]]}}, "notes_on_the_results": {"notes": ["Another structure of this formula, one from OQMD in space group Immm, lies 9 meV per atom below the crystal. That structure has a formation energy of −0.092 eV per atom and 16.3 Å³ per atom, and is listed with 4 atoms in its primitive cell. On its own mesh of k-points, that structure's gap is zero in r²SCAN.", "No lower state came from starting with parallel spins."]}, "run_times": {"relaxation_and_ground_state": ["The learned potential PET-MAD, first guess at the structure, which DFT may not use (16 atoms): 12 s on 4 vCPUs (AMD EPYC).", "r²SCAN single point, 2 runs (16 atoms): 29 s (128 k-points, light settings) and 33 s (32 k-points, spin-polarised) on 4 vCPUs (AMD EPYC).", "r²SCAN single point, 3 runs (16 atoms): from 20 s (128 k-points, spin-polarised, light settings) to 27 s (320 k-points) on 16 vCPUs (AMD EPYC), summing to 68 s.", "r²SCAN relaxation, 2 runs (16 atoms): 24 s (128 k-points, 5 steps) and 43 s (320 k-points, 4 steps) on 16 vCPUs (AMD EPYC).", "r²SCAN single point with band energies (16 atoms, 180 k-points, bands at 242 k-points): 52 s on 16 vCPUs (AMD EPYC).", "r²SCAN single point with density of states (16 atoms, 80 k-points, 640-point k-mesh for the density of states): 27 s on 16 vCPUs (AMD EPYC).", "r²SCAN+SOC single point with density of states (16 atoms, 80 k-points, 640-point k-mesh for the density of states): 1.7 min on 16 vCPUs (AMD EPYC).", "Together these used 90 vCPU-minutes."]}}